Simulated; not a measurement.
{"material": "amorphous As₁₆Sn₁₃Se₇₁", "family": "infrared chalcogenide glasses", "design": {"base": "Se", "second": "Sn", "second_percent": 13, "third": "As", "third_percent": 16, "fourth": null, "fourth_percent": 0}, "nominal_atomic_percent": {"As": 16.0, "Se": 71.0, "Sn": 13.0}, "method": "One cell of this glass, which learned potentials quenched from the melt and DFT then relaxed. One cell's values scatter about the glass's. The melts were cooled under a load, which was chosen to bring six trial glasses near their measured densities. So fast a quench leaves more disorder than a real glass has, and the composition may really crystallise or unmix. VASP then calculated the cells in r²SCAN+rVV10 at one k-point, without spin. A learned potential proposes how the ions follow a strain or a field, and directions in which it slides are pinned. That can leave one cell's modulus a fifth too high. The moduli are Voigt's averages, an upper bound. Neighbours are counted within 0.4 Å of the sum of their covalent radii but not across four-membered rings, and their means are over the atoms. The mean bond length averages each kind of bond's median. The formation energy is from the elements' crystals and molecules, with no correction. The electrons' responses are plain r²SCAN's. The spectrum is of independent electrons on a finer mesh, with the empty bands raised by HSE06's shift. Tauc's line is fitted where α is 100,000 to 400,000 per cm. The index is at 1550 nm, from that spectrum alone. The index leaves out the defects' absorption, below the Tauc gap or under 0.25 eV in r²SCAN. A nearly gapless cell's index can be a fifth from the others'.", "check_against_measurements": {"summary": "Against measurements on chalcogenide films and glasses, this method's mean error, and its root-mean-square error in a change, were: density 3% low and 4% (32 cases, and 1 with no value); Young's modulus 14% low and 20% (32 cases); index 7% high and 11% (18 cases); dielectric constant κ 4% high and 24% (8 cases, and 2 with no value); Tauc gap 22% low and 29% (27 cases). Over amorphous materials of all sorts, they were 1% high and 2% for 50 bond lengths, and 1% high and 13% for 53 coordination numbers. Between like materials the Tauc gap did no better than predicting no change. There were too few cases to judge dielectric constant κ. No formation energy or thermal conductivity was compared.", "properties": {"density": {"bar": "met", "least_change_taken_as_resolved": "10%"}, "Young's modulus": {"bar": "missed, with an error in a change of 20%, against a bar of 13% and 44% for predicting no change", "least_change_taken_as_resolved": "22%"}, "refractive index": {"bar": "missed, with an error in a change of 11%, against a bar of 3.5% and 22% for predicting no change", "least_change_taken_as_resolved": "13%"}, "mean bond length": {"bar": "missed, with an error in a change of 2.7% among films, against a bar of 2% and 22% for predicting no change", "least_change_taken_as_resolved": "4%"}, "mean coordination number": {"bar": "missed, with an error in a change of 13% (15% among films), against a bar of 10% and 69% for predicting no change", "least_change_taken_as_resolved": "17%"}}, "failed": {"Tauc gap, between like materials": "an error in a change of 29%, against a bar of 9% and 24% for predicting no change"}}, "atoms_in_the_cell": {"As": 16, "Se": 71, "Sn": 13}, "density_g_per_cm3": 4.6, "youngs_modulus_gpa": 16.808, "mean_coordination": 2.54, "mean_bond_length_angstrom": 2.493, "formation_energy_ev_per_atom": -0.109, "static_dielectric_constant": 11.65, "refractive_index": 2.825, "tauc_gap_ev": 1.381, "bulk_modulus_gpa": 13.39, "shear_modulus_gpa": 6.511, "electronic_dielectric_constant": 7.639, "hse06_gap_between_levels_at_gamma_ev": 1.367, "failures": [], "structure_from_the_learned_potential": {"cubic_cell_side_angstrom": 14.531, "positions_angstrom": {"As": [[6.229, 12.538, 5.227], [4.424, 10.966, 2.254], [8.197, 13.454, 2.352], [9.023, 10.114, 13.528], [10.842, 13.223, 13.208], [3.151, 3.679, 3.872], [12.662, 2.086, 9.424], [11.786, 10.055, 9.43], [1.391, 2.446, 0.907], [10.387, 5.542, 1.277], [4.55, 8.7, 11.122], [8.236, 1.837, 12.851], [12.147, 12.73, 5.168], [9.244, 11.388, 6.907], [14.193, 0.146, 7.125], [1.16, 11.069, 0.549]], "Se": [[2.511, 14.305, 10.191], [9.332, 9.936, 1.413], [3.397, 13.469, 8.235], [3.686, 11.158, 8.687], [8.0, 5.517, 1.603], [0.722, 7.176, 9.027], [2.643, 0.668, 14.349], [2.958, 9.338, 5.553], [10.677, 4.028, 13.964], [3.583, 2.718, 6.022], [9.596, 10.994, 9.277], [11.86, 14.517, 3.605], [11.574, 6.128, 6.337], [11.175, 10.877, 12.753], [6.427, 3.466, 12.73], [10.814, 14.071, 10.975], [8.337, 13.648, 4.789], [5.621, 1.005, 3.347], [9.378, 1.006, 1.919], [6.602, 1.246, 7.483], [12.346, 9.079, 3.297], [13.836, 2.183, 5.893], [8.417, 13.156, 13.767], [1.912, 1.706, 3.186], [0.04, 12.917, 5.469], [8.995, 9.234, 5.805], [13.587, 12.066, 0.918], [13.299, 6.78, 12.308], [6.886, 11.463, 7.297], [5.024, 2.716, 11.034], [2.942, 12.501, 3.41], [0.821, 5.766, 5.839], [4.537, 7.664, 3.007], [10.932, 3.924, 2.971], [13.88, 5.162, 1.775], [1.567, 11.61, 12.763], [7.642, 1.994, 0.643], [8.151, 3.7, 5.797], [5.133, 12.436, 0.511], [6.502, 10.114, 11.12], [5.116, 6.219, 4.777], [9.019, 7.403, 9.005], [5.219, 3.213, 2.743], [2.415, 5.681, 12.275], [8.216, 0.076, 8.721], [1.951, 10.176, 7.512], [14.387, 13.293, 12.414], [11.192, 7.705, 9.755], [11.909, 13.919, 7.292], [8.877, 3.757, 9.897], [14.469, 3.093, 12.465], [6.379, 10.692, 3.688], [7.12, 14.315, 12.217], [14.51, 8.908, 0.019], [3.934, 6.357, 8.62], [6.082, 5.632, 7.87], [3.662, 9.353, 13.296], [0.11, 8.887, 3.887], [0.65, 9.048, 10.465], [12.262, 1.412, 11.721], [1.711, 3.217, 9.39], [13.691, 1.618, 0.831], [12.806, 10.083, 7.213], [10.052, 2.317, 6.015], [12.481, 4.433, 9.415], [5.654, 6.605, 11.707], [3.164, 6.498, 1.517], [0.294, 13.387, 10.14], [8.402, 7.08, 3.325], [9.481, 7.782, 13.14], [10.187, 12.067, 1.926]], "Sn": [[3.908, 14.323, 1.839], [14.265, 14.147, 2.52], [0.254, 5.082, 10.649], [6.532, 3.345, 9.02], [11.447, 8.576, 5.669], [3.1, 6.857, 6.265], [0.733, 7.281, 1.958], [1.287, 3.471, 6.931], [7.799, 7.876, 11.215], [1.545, 7.985, 12.626], [13.127, 4.778, 13.82], [10.087, 1.904, 8.579], [9.763, 5.354, 4.724]]}}, "structure_relaxed_by_dft": {"cubic_cell_side_angstrom": 14.444, "positions_angstrom": {"As": [[6.137, 12.378, 5.196], [4.446, 10.751, 2.187], [8.138, 13.341, 2.329], [9.2, 10.031, 13.383], [10.825, 13.175, 13.053], [3.085, 4.188, 3.983], [12.647, 2.042, 9.291], [11.804, 10.089, 9.343], [1.264, 2.255, 0.831], [10.19, 5.585, 1.163], [4.636, 8.561, 11.172], [8.19, 1.696, 12.781], [11.96, 12.624, 5.152], [9.203, 11.329, 6.895], [14.222, 0.073, 6.912], [1.308, 11.008, 0.524]], "Se": [[2.764, 14.384, 10.45], [9.354, 9.871, 1.377], [4.122, 13.384, 8.834], [3.733, 11.088, 9.142], [7.792, 5.534, 1.502], [0.589, 7.325, 8.825], [2.603, 0.526, 14.2], [3.041, 9.379, 5.924], [10.535, 4.093, 13.718], [3.507, 2.789, 5.869], [9.549, 10.899, 9.261], [11.673, 0.13, 3.724], [11.424, 6.072, 6.206], [11.382, 10.831, 12.744], [6.44, 3.396, 12.629], [10.765, 13.916, 10.781], [8.196, 13.583, 4.751], [5.374, 1.21, 3.287], [9.208, 1.038, 1.977], [6.609, 1.125, 7.363], [12.418, 9.149, 3.251], [13.679, 2.148, 5.85], [8.407, 13.001, 13.657], [1.548, 1.259, 3.092], [14.411, 12.792, 5.059], [8.966, 9.25, 5.647], [13.672, 12.037, 1.132], [13.326, 6.757, 12.175], [6.835, 11.357, 7.287], [5.021, 2.607, 10.948], [2.937, 12.214, 3.393], [0.601, 5.737, 5.877], [4.214, 7.662, 3.115], [10.743, 3.935, 2.858], [13.619, 5.16, 1.729], [1.563, 11.56, 12.629], [7.473, 1.896, 0.621], [8.002, 3.637, 5.723], [5.116, 12.326, 0.532], [6.587, 9.993, 11.17], [4.558, 5.994, 4.869], [9.119, 7.327, 8.921], [4.662, 3.239, 2.377], [2.497, 5.654, 12.069], [8.248, 0.072, 8.704], [2.046, 10.755, 7.525], [14.357, 13.297, 12.25], [11.274, 7.72, 9.664], [11.984, 13.736, 7.336], [8.848, 3.748, 9.811], [14.411, 3.04, 12.405], [6.334, 10.492, 3.705], [7.052, 14.09, 12.103], [14.382, 8.956, 14.409], [4.108, 6.193, 8.827], [6.102, 5.514, 7.782], [3.656, 9.214, 13.305], [0.258, 8.804, 3.849], [0.84, 9.14, 10.352], [12.198, 1.335, 11.571], [1.748, 3.11, 9.275], [13.431, 1.466, 0.608], [12.738, 10.07, 7.072], [9.94, 2.296, 5.905], [12.479, 4.411, 9.342], [5.8, 6.492, 11.755], [3.092, 6.461, 1.459], [0.563, 13.499, 10.027], [8.176, 7.083, 3.248], [9.654, 7.698, 13.041], [10.16, 11.996, 1.954]], "Sn": [[3.771, 14.147, 1.877], [13.921, 14.234, 2.522], [0.365, 4.995, 10.555], [6.521, 3.209, 8.919], [11.395, 8.523, 5.559], [2.634, 6.992, 6.898], [0.637, 7.226, 1.845], [1.214, 3.466, 6.864], [7.915, 7.774, 11.153], [1.519, 7.925, 12.507], [13.013, 4.736, 13.68], [10.051, 1.93, 8.482], [9.547, 5.347, 4.612]]}}, "run_times": ["melt and quench on a learned NEP in LAMMPS, and an anneal on PET-MAD-S 1.6, 6 runs (100 atoms): 1,232 to 1,311 s each on 4 vCPUs (AMD EPYC).", "r²SCAN+rVV10 relaxation in VASP, 6 runs (100 atoms): 583 to 1,482 s each on 16 vCPUs (AMD EPYC, Intel Xeon).", "r²SCAN response to a field in VASP, 2 runs (100 atoms): 975 to 1,640 s each on 16 vCPUs (AMD EPYC, Intel Xeon).", "r²SCAN+rVV10 force constants in VASP, 2 runs (100 atoms): 502 to 562 s each on 16 vCPUs (AMD EPYC, Intel Xeon).", "r²SCAN+rVV10 elastic constants in VASP, 6 runs (100 atoms): 795 to 1,240 s each on 16 vCPUs (AMD EPYC, Intel Xeon).", "HSE06 levels in VASP, 4 runs (100 atoms): 183 to 252 s each on 16 vCPUs (AMD EPYC, Intel Xeon).", "r²SCAN optical spectrum in VASP, 4 runs (100 atoms): 497 to 853 s each on 16 vCPUs (AMD EPYC, Intel Xeon).", "r²SCAN response to a field in VASP, with no result, 2 runs: 105 to 7,792 s each on 16 vCPUs (AMD EPYC)."]}